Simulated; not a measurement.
{"formula": "KCeHg2Br8", "space_group": "P-1", "property": "band gap", "method": {"name": "HSE06, without phonons or spin–orbit coupling", "program": "dft", "known_error": "We have no test on such magnets, and in our tests on 44 magnetic insulators of 3d metals HSE06 missed the measured gap by 0.7 eV on average."}, "notes": ["Spin–orbit coupling, which is left out, splits a partly filled f shell, and may change this gap markedly.", "Coordinates of k are in the reciprocal axes of the conventional cell.", "The remaining notes are on the crystal's structure and ground state.", "r²SCAN leaves the 4f electron of trivalent Ce at the Fermi level, which can make an insulator a metal. A partly filled 4f shell has several states in r²SCAN, and a calculation can end in one that is up to 0.1 eV per atom above the lowest.", "r²SCAN+rVV10 can choose the wrong magnetic order, or give one to a crystal that really has none."], "caution": "The crystal's structure or ground state is in some doubt; see the notes after the results.", "structure": {"cell": {"a": 6.783, "b": 7.067, "c": 9.705, "alpha": 112.09, "beta": 91.5, "gamma": 104.48}, "sites": [["K", "1a", 0, 0, 0], ["Ce", "1b", 0, 0, 0.5], ["Hg", "2i", 0.4768, 0.2332, 0.8003], ["Br", "2i", 0.0888, 0.7267, 0.2092], ["Br", "2i", 0.1506, 0.7989, 0.6722], ["Br", "2i", 0.4228, 0.2774, 0.5538], ["Br", "2i", 0.4787, 0.2741, 0.0688]], "relaxed_in": "r²SCAN+rVV10", "starting_structure": "a calculated one from the Alexandria database"}, "values": {"band_gap_eV": 3.12, "gap_type": "direct", "valence_top_at": "Γ", "conduction_bottom_at": "Γ", "least_direct_gap_eV": 3.12, "band_gap_with_spin_orbit_eV": null}, "ground_state": {"method": "r²SCAN+rVV10", "program": "dft", "energy_above_hull_meV_per_atom": 77, "band_gap_eV": 0.75, "band_gap_with_spin_orbit_eV": 0.71, "magnetic_order": "ferromagnetic", "kind_of_order_is_decided_in_this_method": false}, "notes_on_the_results": {"notes": ["Both edges belong to the majority spin.", "The valence bands are as high at a point near k = (0.33, 0.33, −0.67), to within 0.01 eV.", "HSE06 with spin–orbit coupling isn't set up here for magnets. The change that the coupling makes in r²SCAN+rVV10 would leave a gap of 3.08 eV, but what it does to this partly filled shell there needn't hold in HSE06.", "The remaining notes are on the crystal's structure and ground state.", "The crystal's relaxation moved far from the starting structure.", "The magnetic order is undecided, since the lowest states are too close to rank with confidence."]}, "run_times": {"this_property": ["HSE06 single point with band energies (12 atoms, 18 k-points, bands at 6 k-points, spin-polarised): 17 min on 16 vCPUs (Intel Xeon)."]}}